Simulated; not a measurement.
{"formula": "Sc2TiInN", "space_group": "P4/mmm", "property": "magnetic moments under pressure", "method": {"name": "r²SCAN, from cells of slightly less and more volume with the shape and atoms relaxed, at 0 K", "program": "dft", "known_error": "In our tests of r²SCAN on three strongly magnetic metals, the net moment's fall with pressure was within 12% of the measured one in two of them, but three times too small in YFe₂, and in 29 crystals whose d ln m/d ln V was 1 or more, another meta-GGA found no magnetic order in half, and typically differed by a factor of two in the rest."}, "notes": ["The remaining notes are on the crystal's structure and ground state.", "r²SCAN can give a metal moments that are too large, or that the real one lacks, and can choose the wrong order."], "structure": {"cell": {"a": 4.475, "c": 4.173}, "sites": [["Sc", "2e", 0, 0.5, 0.5], ["Ti", "1a", 0, 0, 0], ["In", "1c", 0.5, 0.5, 0], ["N", "1b", 0, 0, 0.5]], "relaxed_in": "r²SCAN", "starting_structure": "a calculated one from the Alexandria database"}, "values": {"log_moment_slope_with_log_volume": 2.06, "hydrostatic_bulk_modulus_GPa": 121}, "ground_state": {"method": "r²SCAN", "program": "dft", "energy_above_hull_meV_per_atom": 29, "magnetic_order": "antiferromagnetic"}, "notes_on_the_results": {"notes": ["With 2% less and more volume (steps of 0.02 in ln V), and the shape and atoms relaxed, in the same magnetic order, the pressure changes by +2.52 and −2.30 GPa, which is a bulk modulus of 121 GPa. Each 1% of volume changes a by 0.38% and c by 0.24%.", "The integral of the spin density's size, which is 0.20 μB per atom, changes by −4.07% when squeezed and by +4.18% when stretched, so d ln m/d ln V is 2.06."]}, "run_times": {"this_property": ["r²SCAN relaxation in a fixed cell, 7 runs (10 atoms, 512 k-points, spin-polarised, 1 step): 13 to 17 s each on 16 vCPUs (AMD EPYC), summing to 1.8 min."]}}